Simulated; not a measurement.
{"formula": "CdZn3Te4", "space_group": "P-43m", "property": "core-level shift in X-ray photoemission", "of": {"line": "Cd 3d", "reference": "cadmium, in space group 194"}, "method": {"name": "r²SCAN without spin–orbit coupling, with a core electron taken out of one atom in a supercell of 32 atoms, and the valence electrons relaxed (ΔSCF). Our own script subtracts the reference crystal's result", "program": "VASP 6.6.1, with our DFT code and pydefect 0.10.1 for a charged supercell's images", "known_error": "In our tests on 31 lines of mostly covalent crystals with a gap and no oxygen or halogen, it missed the measured shifts by 0.3 eV on average, usually too high, and by about 0.9 in diamond, AlN and ZnS, while in ionic oxides most shifts were about 1 eV too high."}, "notes": ["The hole leaves the supercell charged. The screening part includes a correction of +0.27 eV for its periodic images, with the electrons' permittivity of 7.8 that our DFT code gives in r²SCAN.", "Counted from the valence band's top, as the known error's measurements of such crystals are too, a shift tells as much of that top as of the atom's charge. Counted from the Fermi level, as most spectra are, the line would lie higher by up to that top's real distance from the conduction band. The top is r²SCAN's, whose error differs between kinds of state, so a small shift between two crystals with unlike tops may be the functional's.", "If the valence band's top is mainly of the p states of Te, spin–orbit coupling would raise it, and the shift with it, by tenths of an eV.", "A positive shift is a higher binding energy than the reference's. The initial-state part is from the level's depth in the ground state, and the screening part is positive where the hole is screened less well than in the reference. Satellites, vibrations and surfaces are left out.", "The level's depth is from the crystal's own cell, and the screening part from two runs of the supercell with the same settings, with the hole and without. There the hole's atom is a species of its own, and the others may have softer PAW files.", "The reference was calculated at its measured structure.", "The remaining notes are on the crystal's structure and ground state.", "The gap in r²SCAN+rVV10 is typically 20 to 30% too narrow, by our tests.", "With spin–orbit coupling a gap in r²SCAN+rVV10 is usually too narrow, so it needn't be nearer the real one than the gap without."], "values": {"binding_energy_from_the_valence_band_top_eV": 404.67, "binding_energy_shift_eV": -0.53, "initial_state_part_eV": -1.28, "screening_part_eV": 0.75, "counted_from": "the valence band's top", "reference_counted_from": "the Fermi level"}, "structure": {"cell": {"a": 6.192}, "sites": [["Cd", "1a", 0, 0, 0], ["Zn", "3c", 0, 0.5, 0.5], ["Te", "4e", 0.2598, 0.2598, 0.2598]], "relaxed_in": "r²SCAN+rVV10", "starting_structure": "an ordered model of a disordered alloy, made by putting other elements into a structure from the Materials Project or the Crystallography Open Database and relaxing it with the learned potential PET-OMat"}, "ground_state": {"method": "r²SCAN+rVV10", "program": "our DFT code", "energy_above_hull_meV_per_atom": 11, "magnetic_order": "none"}, "run_times": {"this_property": ["Our DFT code, r²SCAN DFPT permittivity and Born charges with their ground state (8 atoms, 5×5×5 k-mesh, 5×5×5 k-mesh for the density and further k-points of its own for the field's response): 21 s on 16 vCPUs (AMD EPYC).", "pydefect, image-charge correction: 2 s on 4 vCPUs (AMD EPYC).", "Its runs, timed or not, include those on its reference."]}}